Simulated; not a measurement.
{"formula": "LiYbF4", "space_group": "I4_1/a", "property": "electronic permittivity and Born charges", "method": {"name": "HSE06 perturbation theory, with the ions held, on the structure from r²SCAN, in its magnetic order", "program": "dft", "known_error": "In our tests of HSE06 on 15 magnetic insulators, beside four in which it gave no value or didn't finish, the electronic permittivity was typically 6% from the measured one, and no crystal's mean error was much over 10%, except in two compounds of Eu, whose values were 20 and 51% too high."}, "notes": ["The indices and the reflectance, at normal incidence, hold well below the gap and above the vibrations, and the polarisability is by Clausius and Mossotti's relation. A single permittivity is a mean over directions, and the single index and the reflectance follow from the mean electronic permittivity. The principal indices are listed lowest first, and the birefringence is their spread.", "Tensors have x along a and y in the plane of a and b, and a Born tensor is that of the atom at its site's listed position, with a row for each direction of the field.", "The structure's stability wasn't tested in HSE06.", "The values leave out spin–orbit coupling.", "The remaining notes are on the crystal's structure and ground state.", "r²SCAN binds trivalent Yb too weakly, by about 0.6 eV for each Yb atom beyond its usual error, and divalent YbCl₂ by 0.4, in our tests against measurement. It also puts Yb's filled 4f levels too high, which narrows the gap of a compound of divalent Yb or closes it.", "Beside the open 4f shell of trivalent Ce, Eu or Yb, the gap in r²SCAN usually opens at the 4f levels, and was 4 to 8 times too narrow in our tests on five oxides.", "With spin–orbit coupling a gap in r²SCAN is usually too narrow, so it needn't be nearer the real one than the gap without.", "r²SCAN can choose the wrong magnetic order, or give one to a crystal that really has none."], "caution": "Some of these results are doubtful; see the notes after them.", "values": {"electronic_permittivity": 2.22, "refractive_index": 1.49, "principal_refractive_indices": [1.48, 1.48, 1.508], "birefringence": 0.029, "reflectance_below_the_gap": 0.039, "electronic_polarisability_Å3_per_formula_unit": 4.76, "electronic_permittivity_tensor": [[2.19, 0, 0], [0, 2.19, 0], [0, 0, 2.28]], "born_charges_e": [{"site": "Li", "mean": 1.11, "tensor": [[1.16, 0, 0], [0, 1.16, 0], [0, 0, 0.99]]}, {"site": "Yb", "mean": 3.53, "tensor": [[3.37, -0.01, 0], [0.01, 3.37, 0], [0, 0, 3.83]]}, {"site": "F", "mean": -1.16, "tensor": [[-1.24, -0.14, -0.37], [-0.14, -1.03, 0.13], [-0.34, 0.11, -1.21]]}]}, "structure": {"origin_choice": 2, "cell": {"a": 5.114, "c": 10.562}, "sites": [["Li", "4a", 0, 0.25, 0.125], ["Yb", "4b", 0, 0.25, 0.625], ["F", "16f", 0.1691, 0.0296, 0.7921]], "relaxed_in": "r²SCAN", "starting_structure": "a measured one from the Crystallography Open Database"}, "ground_state": {"method": "r²SCAN", "program": "dft", "energy_above_hull_meV_per_atom": 0, "magnetic_order": "ferromagnetic", "kind_of_order_is_decided_in_this_method": false}, "notes_on_the_results": {"notes": ["Where the gap without exact exchange is narrow or closed, as it is here, HSE06's electronic permittivity can be far off.", "The remaining notes are on the crystal's structure and ground state.", "The magnetic order is undecided, since the lowest states are too close to rank with confidence.", "The gap depends on the order: in r²SCAN and on the same k-points, another state, with opposed spins and no net moment, has a gap that is 0.05 eV wider."]}, "run_times": {"this_property": ["HSE06 single point (12 atoms, 75 k-points, spin-polarised): 1.8 min on 16 vCPUs (AMD EPYC).", "HSE06 DFPT permittivity and Born charges with their ground state (12 atoms, 75 k-points, spin-polarised): 10 min on 32 vCPUs (AMD EPYC).", "Together these used 6.0 vCPU-hours."]}}